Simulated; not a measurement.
{"formula": "TaNb6Zn", "space_group": "Pm-3", "property": "relaxed structure and formation energy", "method": {"name": "r²SCAN", "program": "dft", "known_error": "On alloys and other crystals with few anions or none in our tests, it missed measured formation enthalpies by 0.05 eV per atom and volumes by 1.5% on average. Its competing phases and elements may have used any of our builds. Put on one zero, their energies agreed within 0.13 meV per atom in nine of ten, but about one magnetic run in fifty ended in another state."}, "notes": ["A learned potential took the relaxation's first steps, and DFT finished it. No distortion of lower symmetry was looked for, except any that an order of spins or orbitals brings, so the crystal may be unstable against one.", "The values with spin–orbit coupling rest on a further run, with no atom moved. All the others leave it out.", "The hull is built from a list of measured and predicted phases of these elements, in the same method. Most of those were relaxed by a learned potential and then loosely by DFT, which in a few left the potential's cell as it was.", "In our tests the cohesive energies of 22 transition metals missed by 0.4 eV per atom on average, and a compound carries its elements' errors in proportion.", "The states at the Fermi level are averaged over about 0.1 eV.", "The formation energy is relative to bcc Ta, bcc Nb and hcp Zn.", "Our list of phases has no other structure of this formula, so none was compared."], "values": {"formation_energy_eV_per_atom": -0.01, "energy_above_hull_meV_per_atom": 39, "cohesive_energy_eV_per_atom": 6.01, "band_gap_eV": 0.0, "states_at_fermi_level_per_eV_per_atom": 1.11, "unenhanced_sommerfeld_coefficient_mJ_per_K2_per_mol_of_atoms": 2.62, "density_g_per_cm3": 9.41, "volume_Å3_per_atom": 17.74, "magnetic_order": "none", "formation_energy_with_spin_orbit_eV_per_atom": -0.012, "band_gap_with_spin_orbit_eV": 0.0, "states_at_fermi_level_with_spin_orbit_per_eV_per_atom": 1.12, "dimensions_of_bonding": 3, "is_polar": false, "nearest_neighbours_Å": {"Nb–Nb": 2.6, "Ta–Nb": 2.91, "Nb–Zn": 2.92}, "neighbours": {"Ta": "12 Nb at 2.91 Å [icosahedron]", "Nb": "10 Nb (1 at 2.60, 1 at 2.62 and 8 at 3.19 Å), 2 Ta at 2.91 Å and 2 Zn at 2.92 Å", "Zn": "12 Nb at 2.92 Å [icosahedron]"}, "lowest_mixture_of_other_formulas": [{"formula": "Ta3Nb13", "space_group": "Amm2", "share_of_atoms": 0.616, "formation_energy_eV_per_atom": -0.003, "structure_is_from": "Alexandria"}, {"formula": "Nb6Zn7", "space_group": "R-3m", "share_of_atoms": 0.232, "formation_energy_eV_per_atom": -0.204, "structure_is_from": "the Materials Project"}, {"formula": "TaNb15", "space_group": "Cmmm", "share_of_atoms": 0.152, "formation_energy_eV_per_atom": -0.001, "structure_is_by_analogy": true}], "energy_above_that_mixture_meV_per_atom": 39}, "structure": {"cell": {"a": 5.216}, "sites": [["Ta", "1a", 0, 0, 0], ["Nb", "6f", 0.2491, 0, 0.5], ["Zn", "1b", 0.5, 0.5, 0.5]], "relaxed_in": "r²SCAN", "before_relaxation": {"source": "a calculated one from the Alexandria database", "space_group": "Pm-3", "cell": {"a": 5.249}, "sites": [["Ta", "1a", 0, 0, 0], ["Nb", "6f", 0.249, 0, 0.5], ["Zn", "1b", 0.5, 0.5, 0.5]]}}, "notes_on_the_results": {"notes": ["No lower state came from starting with parallel or opposed spins."]}, "run_times": {"relaxation_and_ground_state": ["The learned potential PET-MAD, first guess at the structure, which DFT may not use (8 atoms): 15 s on 4 vCPUs (AMD EPYC).", "r²SCAN single point, 8 runs (8 atoms): from 10 s (250 k-points, light settings) to 40 s (250 k-points, spin-polarised, light settings) on 4 vCPUs (Intel Xeon), summing to 2.8 min.", "r²SCAN single point, 2 runs (16 atoms, 5×5×5 k-mesh, spin-polarised, light settings): 7 to 16 s each on 16 vCPUs (Intel Xeon).", "r²SCAN relaxation (8 atoms, 250 k-points, 5 steps): 11 s on 4 vCPUs (Intel Xeon).", "r²SCAN single point with band energies (8 atoms, 432 k-points, bands at 100 k-points): 17 s on 4 vCPUs (Intel Xeon).", "r²SCAN single point with density of states (8 atoms, 128 k-points, 1,024-point k-mesh for the density of states): 10 s on 4 vCPUs (Intel Xeon).", "r²SCAN+SOC single point with density of states (8 atoms, 128 k-points, 1,024-point k-mesh for the density of states): 14 s on 16 vCPUs (Intel Xeon).", "Together these used 25 vCPU-minutes."]}}